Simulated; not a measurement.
{"formula": "Rb3DyCl6", "space_group": "P2_1/c", "property": "effective masses", "method": {"name": "r²SCAN+rVV10 without spin–orbit coupling or phonons, as the bare bands' conductivity masses, averaged over each edge's carriers at 300 K", "program": "Our DFT code and BoltzTraP2 26.3.1"}, "notes": ["A carrier's mass is the harmonic mean over directions.", "The distance to the next band is the least at one k-point, among the states within 0.1 eV of the edge.", "A density-of-states mass gives the effective density of states at 300 K, and can lie under the conductivity mass where a band isn't parabolic.", "Real 4f levels, which are left out, can lie within the gap, and then take the place of a band edge.", "Coordinates of k are in the reciprocal axes of the conventional cell.", "The remaining notes are on the crystal's structure and ground state.", "Dy is calculated as trivalent, with its 4f electrons held in the core, so their moment and levels are left out. Its PAW file is pslibrary's, regenerated with an added f projector that was set by agreement with VASP.", "The gap in r²SCAN+rVV10 is usually too narrow, but the 4f levels that are left out, above all Pr's and Tb's, can really lie inside a wide gap, and make the real one narrower still."], "caution": "Some of these results are doubtful; see the notes after them.", "values": {"electron_mass_mₑ": 2.7, "electron_masses_by_direction_mₑ": {"along b": 1.9, "at 4° from c": 2.8, "at 4° from the normal to the bc plane": 4.2}, "electron_density_of_states_mass_mₑ": 1.8, "effective_density_of_conduction_states_at_300_K_per_cm3": 6.2e+19, "conduction_bottom_at": "Γ", "distance_to_the_next_conduction_band_eV": 0.0, "hole_mass_mₑ": 12, "hole_masses_by_direction_mₑ": {"at 4° from the normal to the ab plane": 6.5, "along b": 17, "at 4° from a": 24}, "hole_density_of_states_mass_mₑ": 13, "effective_density_of_valence_states_at_300_K_per_cm3": 1.2e+21, "valence_top_at": "zone-boundary point k = (0.5, 0, 0)", "distance_to_the_next_valence_band_eV": 0.0}, "structure": {"cell": {"a": 7.486, "b": 8.166, "c": 12.907, "beta": 123.24}, "sites": [["Rb", "2a", 0, 0, 0], ["Rb", "4e", 0.214, 0.0795, 0.746], ["Dy", "2d", 0.5, 0, 0.5], ["Cl", "4e", 0.1618, 0.1688, 0.4501], ["Cl", "4e", 0.2713, 0.7272, 0.4293], ["Cl", "4e", 0.3983, 0.0521, 0.273]], "relaxed_in": "r²SCAN+rVV10", "starting_structure": "a calculated one from the Alexandria database"}, "ground_state": {"method": "r²SCAN+rVV10", "program": "our DFT code", "energy_above_hull_meV_per_atom": 20, "magnetic_order_without_4f_moments": "none"}, "notes_on_the_results": {"notes": ["The remaining notes are on the crystal's structure and ground state.", "The crystal lies 20 meV per atom above another structure of this formula, one from the Materials Project in space group C2/c."], "on_the_method": {"known_error": "We have no test on bands as narrow as its holes', whose masses depend strongly on the functional, and whose real carriers often hop as small polarons."}}, "run_times": {"this_property": ["Our DFT code, r²SCAN+rVV10 single point with band energies, 6 runs (20 atoms, 18 k-points): from 10 s (bands at 14 k-points) to 73 s (bands at 320 k-points) on 16 vCPUs (Intel Xeon), summing to 3.4 min.", "BoltzTraP2, band interpolation and Boltzmann transport (20 atoms, 22 bands, 374 irreducible k-points): 21 s on 4 vCPUs (AMD EPYC).", "Together these used 55 vCPU-minutes."]}}